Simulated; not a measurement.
{"title": "Electromigration: the electrons' wind on Al as it jumps into a vacancy of Al5Mo", "method": "Plane-wave PAW DFT, at 570 eV with a Fermi–Dirac smearing of 0.1 eV and no spin–orbit coupling, in a cell of 192 sites at the cold lattice. r²SCAN relaxed this named jump's ends, from shaken starts, and its path, by a nudged elastic band of five images that also tried three routes to the side, and searched its start and top for lower electronic states. Other routes through the crystal weren't searched here. On a spline through that band, and with no further relaxation, 9 images gave self-consistent Hamiltonians on 4×4×4 k-points, which the program projected on s, p and d orbitals on 2×2×2. The highest energy is that of a parabola through the top three. The wind is from our own script, and not from that program. It sets each Hamiltonian into the infinite crystal, solves for the scattered waves at the Fermi level (broadened by 0.06 eV) to all orders, fills them as a current would with one relaxation time for all, and sums their work on the atom and its yielding neighbours. Between images it interpolates the Hamiltonians by a cubic, and takes more points of that wherever the force peaks. PBEsol, RPBE and LAK take the same path, scaled to each one's own volume of the crystal, and start from the same spin state. This is a jump in the bulk, whereas atoms in a thin line mostly move along its boundaries and faces. LAK's energies aren't given.", "our tests": "From cells of 64 sites to ones of 108 or 125, r²SCAN's K changed by 1 to 11% for the own atoms of Al, Cu and Mo, by 9 µΩ·cm (over half of a value near zero) for Rh's, and by 40% for Ni in NiAl. From about 100 sites to twice as many, it changed by 7% for that jump and by 4% for one of Al in CuAl2. Twice as many images changed it by 2% or less for Mn in Cu and Nb in Al3Nb, by 3 and 12 µΩ·cm (17% and nearly all, of values near zero) for Ir in IrAl and Rh in RhSi, and by 6 to 48% for Co in Cu, Rh, Ir, W and Co2Si, whose electronic state seems to switch on the way. A band of 11 images changed it by at most 5% in five crooked jumps, and twice the broadening raised Mo's by 11%. On unrelaxed jumps in PBEsol, a rough second route through the program's own linear response gave the force at the top within about 15% in Cu and Al and 35% in Mo. The single relaxation time is untested, and matters most where electrons and holes nearly cancel.", "lab check": "This method missed its lab check. Against 14 firmly measured effective charges times resistivities, nearly all in noble or simple metals, the main method had the wrong sign in 1 (sodium, whose cold cell distorted), and erred by a factor of 1.7 on average, with a wrong sign counted as tenfold. Against 14 less certain ones it had the wrong sign in 4, and the factor was 3.3. In transition metals its sign was wrong in 3 of 4. Most measurements include the direct force, and laboratories differ severalfold. We found none for Ru, Mo, Rh, Ir, W or a compound.", "host": {"formula": "Al5Mo", "structure": "space group R-3c", "space group": "R-3c (167)", "a, b and c in r²SCAN, Å": [4.904, 4.904, 26.216]}, "jump": {"sites": "from the Al site 12c to the Al site 18e", "length, Å": 2.71, "in units of a, b and c": [0.34, 0.0, 0.08], "its path, in r²SCAN": "With its copies this jump leads only among a few sites, so it carries no matter by itself."}, "result": {"about": "K is the current's work over the whole jump, divided by the jump's length, the charge e and the current density. It's negative where the atom is pushed along the electrons' flow, towards the anode, and K over the metal's resistivity is the wind's part of this jump's effective charge Z*. The field's direct force isn't in it. An element's measured Z* combines all the jumps that carry it through the crystal, and a solute's also has the flow of vacancies around it.", "the wind's coefficient K, in µΩ·cm, for a current along the jump": {"r²SCAN": -16, "PBEsol": -14, "RPBE": -14, "LAK": -17}, "K with the Fermi level 0.05 eV lower and higher, in r²SCAN": [-15, -15], "direction": "The direction is uncertain, as a value lies within 20 µΩ·cm of zero or changes sign with the Fermi level. K's real sign may be the opposite, since this method often had the wrong sign against the few, uncertain measurements in transition metals.", "K for other currents, over the jump's length in their direction, in r²SCAN": {"along c": -33, "across c": 10}, "the size of its mean force at 10 MA/cm², in r²SCAN, eV/µm": 0.016, "the highest energy over the start, with no current, eV": {"r²SCAN": 0.76, "PBEsol": 0.64, "RPBE": 0.6}, "rates": {"about": "The common logarithm of (kT/h) exp(−E/kT), per second, for this jump once the vacancy is there, with the highest energy as E. The prefactor is assumed, so it may be a power of ten or two off. In our tests, larger cells changed such barriers by up to 7%, or by up to about 2.5 powers of ten at 105 °C.", "105 °C": {"r²SCAN": 2.8, "PBEsol": 4.4, "RPBE": 4.9}, "400 °C": {"r²SCAN": 7.5, "PBEsol": 8.4, "RPBE": 8.7}}, "the highest energy over the end, for the jump back, eV": {"r²SCAN": 0.55, "PBEsol": 0.43, "RPBE": 0.42}}, "along the path, in r²SCAN": {"the atom's progress along the jump at each image, Å": [0.17, 0.44, 0.74, 1.07, 1.4, 1.72, 2.04, 2.33, 2.57], "energy at each image, eV": [0.0, 0.1, 0.35, 0.62, 0.75, 0.7, 0.51, 0.3, 0.21], "K in each stretch between images, µΩ·cm": [-3, -18, -24, -19, -22, -22, -20, -15], "its nearest atoms in r²SCAN, Å": {"at the start": ["1 Al at 2.65", "1 Al at 2.67", "1 Al at 2.70", "1 Mo at 2.78", "1 Al at 2.79", "1 Al at 2.82", "1 Al at 2.83", "1 Mo at 2.85", "1 Al at 2.88", "1 Al at 2.93", "1 Mo at 2.96"], "at the top": ["1 Al at 2.52", "1 Al at 2.55", "1 Mo at 2.59", "1 Al at 2.64", "1 Al at 2.83", "1 Al at 2.98"]}, "the whole defect's resistivity, µΩ·cm per at.%": {"by our script, with Ziman's formula, along the jump": {"at the start": 11.1, "at the middle image": 14.5}, "at the start, as a mean over directions": {"by that formula": 11.1, "by the program's own solver, in r²SCAN": 11.4}}}, "series": ["The electrons' wind on the host atoms in conductors for wiring"], "structures, in r²SCAN": {"crystal": {"primitive vectors, Å": [[-4.9036, 0.0, 0.0], [2.4518, -4.2467, 0.0], [2.4518, 1.4156, 8.7385]], "atoms, Å": ["Al 0 -2.8311 0.0601", "Al -1.6847 0 6.5539", "Al 1.6847 -2.8311 2.1846", "Al 0 -2.8311 4.3092", "Al -0.8423 -1.3721 2.1846", "Al 0 0 8.6784", "Al 0.8423 -1.459 6.5539", "Al 0 0 4.4294", "Al -3.2941 -0.0434 2.1846", "Al 3.2941 -2.7877 6.5539", "Mo 2.4518 -1.4156 4.3693", "Mo 0 0 0"], "supercell, in primitive vectors": [[2, -1, 1], [-2, -1, 1], [-2, -3, -1]]}, "the jump's two sites, Å": [[-0.0, -2.8311, 0.0601], [1.6847, -2.8311, 2.1846]], "the atom and its nearest at the start, from its first site": ["Al 0.124 -0.025 0.118", "Al -0.866 -1.431 2.128", "Al -0.866 1.431 2.121", "Al 2.451 1.339 -0.084", "Mo 2.489 -1.461 -0.143", "Al 0.006 -2.806 -0.119", "Al 0.845 -1.38 -2.249", "Al 0.779 1.404 -2.231", "Mo 0.006 2.821 -0.06", "Al -1.574 -0.049 -2.204", "Al -2.429 1.397 -0.118", "Mo -2.473 -1.428 -0.065", "Al 1.587 -2.603 2.108", "Al 1.587 2.602 2.141", "Al -3.239 0 2.125", "Al 3.302 -0.045 -2.263", "Al 0.125 0.024 4.131", "Al -1.68 -2.837 -2.241", "Al -1.604 2.867 -2.24", "Mo 0.002 -0.001 -4.423", "Al 3.974 -1.401 2.112"], "the atom and its nearest at the top, from its first site": ["Al 0.939 0.111 1.133", "Al 2.58 1.471 -0.215", "Al -0.955 1.507 2.111", "Mo 2.557 -1.463 -0.127", "Al -0.952 -1.464 2.097", "Al 1.595 2.679 2.127", "Al 1.581 -2.63 2.101", "Al 0.101 0.016 4.084", "Mo 0.027 2.847 -0.039", "Al -0.012 -2.703 -0.115", "Al 3.978 1.398 2.112", "Al 0.77 1.374 -2.166", "Al 4.01 -1.416 2.116", "Al 0.853 -1.359 -2.205", "Al -2.405 1.357 -0.119", "Mo 2.468 1.443 4.345", "Al 2.445 -1.353 4.33", "Mo -2.564 -1.472 -0.065", "Al -1.572 -0.066 -2.163", "Al 4.93 -0.018 -0.002", "Al 3.313 -0.066 -2.28"]}, "run_times": ["r²SCAN relaxation of the perfect crystal (12 atoms): 57 s on 8 vCPUs (AMD EPYC).", "r²SCAN relaxations and nudged elastic band in the DFT code, in which at least one calculation stopped for want of memory (191 atoms): 5,431 s on 16 vCPUs (Intel Xeon).", "r²SCAN relaxations and nudged elastic band in the DFT code (191 atoms): 203 s on one H100.", "r²SCAN single points along a jump, with their models in local orbitals, in the DFT code (191 atoms): 7,715 s on 32 vCPUs (AMD EPYC).", "PBEsol stresses of the perfect crystal, for its volume, in the DFT code (12 atoms): 118 s on 8 vCPUs (AMD EPYC).", "PBEsol single points along a jump, with their models in local orbitals, in the DFT code (191 atoms): 12,911 s on 32 vCPUs (AMD EPYC 9755).", "RPBE stresses of the perfect crystal, for its volume, in the DFT code (12 atoms): 119 s on 8 vCPUs (AMD EPYC).", "RPBE single points along a jump, with their models in local orbitals, in the DFT code (191 atoms): 12,594 s on 32 vCPUs (Intel Xeon).", "LAK stresses of the perfect crystal, for its volume, in the DFT code (12 atoms): 163 s on 8 vCPUs (Intel Xeon).", "LAK single points along a jump, with their models in local orbitals, in the DFT code (191 atoms): 6,849 s on 32 vCPUs (Intel Xeon).", "r²SCAN residual resistivity in the DFT code (191 atoms): 628 s on 16 vCPUs (AMD EPYC)."]}